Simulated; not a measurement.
{"formula": "RbNaLiAs", "space_group": "R3m", "property": "effective masses", "method": {"name": "r²SCAN+rVV10 without spin–orbit coupling or phonons, as the bare bands' conductivity masses, averaged over each edge's carriers at 300 K", "program": "The DFT code and BoltzTraP2 26.3.1"}, "notes": ["A carrier's mass is the harmonic mean over directions.", "The distance to the next band is the least at one k-point, among the states within 0.1 eV of the edge.", "A density-of-states mass gives the effective density of states at 300 K, and can lie under the conductivity mass where a band isn't parabolic.", "Spin–orbit coupling splits a degenerate valence top, and can make the holes' density-of-states mass lighter.", "Coordinates of k are in the reciprocal axes of the conventional cell."], "caution": "Some of these results are doubtful; see the notes after them.", "values": {"electron_mass_mₑ": 0.15, "electron_masses_by_direction_mₑ": {"in the ab plane": 0.14, "along c": 0.17}, "electron_density_of_states_mass_mₑ": 0.13, "effective_density_of_conduction_states_at_300_K_per_cm3": 1.2e+18, "conduction_bottom_at": "Γ", "distance_to_the_next_conduction_band_eV": 3.89, "hole_mass_mₑ": 1.1, "hole_masses_by_direction_mₑ": {"in the ab plane": 0.74, "along c": 24}, "hole_density_of_states_mass_mₑ": 3.1, "effective_density_of_valence_states_at_300_K_per_cm3": 1.4e+20, "valence_top_at": "zone-boundary point k = (0, 0, 1.5)", "distance_to_the_next_valence_band_eV": 0.0}, "structure": {"cell": {"a": 4.733, "c": 18.502}, "sites": [["Rb", "3a", 0, 0, 0], ["Na", "3a", 0, 0, 0.1822], ["Li", "3a", 0, 0, 0.4634], ["As", "3a", 0, 0, 0.7971]], "relaxed_in": "r²SCAN+rVV10", "starting_structure": "a calculated one from the Alexandria database"}, "ground_state": {"method": "r²SCAN+rVV10", "program": "dft", "energy_above_hull_meV_per_atom": 56, "magnetic_order": "none"}, "notes_on_the_results": {"notes": ["Two bands meet at the valence top, to within 5 meV.", "The gap of these bands, 0.22 eV, is well under HSE06's with spin–orbit coupling, 0.39, so a light band's mass is probably too light.", "The remaining notes are on the crystal's structure and ground state.", "In r²SCAN+rVV10, a gap as narrow as this crystal's is often half the real one, or less."], "on_the_method": {"known_error": "These bands' gap is far from HSE06's, which our tests don't cover, and a light band's mass can then be off by a factor of two or more."}}, "run_times": {"this_property": ["r²SCAN+rVV10 single point with band energies, 5 runs (4 atoms, 196 k-points): from 6 s (bands at 1 k-point) to 23 s (bands at 190 k-points) on 4 vCPUs (Intel Xeon), summing to 56 s.", "r²SCAN+rVV10 single point with band energies, 2 runs (4 atoms, 196 k-points, bands at 320 k-points): 7 to 8 s each on 16 vCPUs (Intel Xeon).", "BoltzTraP2, band interpolation and Boltzmann transport (4 atoms, 3 bands, 536 irreducible k-points): 26 s on 4 vCPUs (Intel Xeon).", "Together these used 9.5 vCPU-minutes."]}}